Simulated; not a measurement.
{"formula": "Ag2MnGeTe4", "space_group": "Pmn2_1", "property": "electric field gradients and quadrupole couplings", "method": {"name": "r²SCAN+rVV10", "program": "dft", "known_error": "In our tests on 74 crystals, none a known magnet or with a U, 83 quadrupole couplings lay typically 10% from the measured ones, but small ones can be far off, and in four salts with nearly degenerate d orbitals Fe's Mössbauer splittings were mostly 1.6 to 3 times too large."}, "notes": ["The gradients are for atoms at rest. Vzz is the tensor's principal value of largest size. A coupling is the size of eQVzz/h, for the isotope's tabulated quadrupole moment Q (Stone, IAEA, INDC(NDS)-0833, 2021). A site's number counts its element's sites in the structure's order.", "Spin–orbit coupling is left out, which can move the gradients at and beside Te. In our tests it moved some heavy elements' by next to nothing, and Bi's in Bi₂Se₃ by over half.", "The gradients are those of the magnetic state, whose order, uneven filling of the orbitals or slight distortion can give a site a gradient or an asymmetry that the structure's symmetry forbids. Where it makes a site's atoms differ, the largest is given. An NQR line leaves out the hyperfine field of that order, which would split it.", "The remaining notes are on the crystal's structure and ground state.", "Without a U, the gap in r²SCAN+rVV10 of a compound with moments on an open d shell can be several times too narrow.", "r²SCAN+rVV10 can choose the wrong magnetic order, or give one to a crystal that really has none."], "caution": "The crystal's structure or ground state is in some doubt; see the notes after the results.", "structure": {"cell": {"a": 8.718, "b": 7.702, "c": 7.315}, "sites": [["Ag", "4b", 0.2451, 0.1793, 0], ["Mn", "2a", 0, 0.3468, 0.4777], ["Ge", "2a", 0, 0.6669, 0.984], ["Te", "2a", 0, 0.3556, 0.8507], ["Te", "2a", 0, 0.6714, 0.3403], ["Te", "4b", 0.243, 0.8368, 0.874]], "relaxed_in": "r²SCAN+rVV10", "starting_structure": "a calculated one from the Alexandria database"}, "values": {"sites": {"Ag": {"Vzz_1e21_V_per_m2": -3.37, "asymmetry": 0.52}, "Mn": {"Vzz_1e21_V_per_m2": 1.24, "asymmetry": 0.23, "Vzz_axis": "at 73° to its shortest bond (to Te)", "isotope": "55Mn", "quadrupole_coupling_size_MHz": 9.92, "highest_NQR_line_MHz": 2.95}, "Ge": {"Vzz_1e21_V_per_m2": 0.89, "asymmetry": 0.68, "isotope": "73Ge", "quadrupole_coupling_size_MHz": 4.2, "highest_NQR_line_MHz": 0.673}, "Te1": {"Vzz_1e21_V_per_m2": 48.6, "asymmetry": 0.26}, "Te2": {"Vzz_1e21_V_per_m2": 49.4, "asymmetry": 0.12}, "Te3": {"Vzz_1e21_V_per_m2": 45.7, "asymmetry": 0.04}}}, "ground_state": {"method": "r²SCAN+rVV10", "program": "dft", "energy_above_hull_meV_per_atom": 31, "magnetic_order": "antiferromagnetic"}, "notes_on_the_results": {"notes": ["By Löwdin's projections, Mn's d orbitals hold 5.37 electrons, and dxy + dx²−y² − (dxz + dyz)/2 − dz² is +0.03, with z along the axis of Vzz. These counts move charge from anions to cations, so they compare only between sites with like neighbours, and to about 0.03 electron. A positive imbalance makes Vzz more positive, but uneven p orbitals, which aren't counted, often outweigh it.", "The remaining notes are on the crystal's structure and ground state.", "The ground state's band edges weren't searched for again with spin–orbit coupling, so its gap with that may be too wide."]}, "run_times": {"this_property": ["r²SCAN+rVV10 single point with electric field gradients (32 atoms, 48 k-points, spin-polarised): 3.4 min on 16 vCPUs (AMD EPYC).", "r²SCAN+rVV10 single point (32 atoms, 48 k-points, spin-polarised): 3.5 min on 16 vCPUs (AMD EPYC).", "Together these used 1.8 vCPU-hours."]}}